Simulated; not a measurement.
{"step": "AlH2(N(CH3)2)* → AlH2* + N(CH3)2*", "face": "RuAl(110)", "about": "Part of a network of reactions for the thermal atomic layer deposition of RuAl on itself. The slab was cut from the crystal at rev-vdW-DF2's lattice (a = 2.993 Å), and is 6.3 Å thick, with its lowest 50% of atoms held and Al and Ru outermost. In rev-vdW-DF2 its surface energy is 42% above that of the lowest face that was tried, (100), at chemical potentials midway between those of the film's equilibria with its two neighbouring solids. In rev-vdW-DF2's tests of this slab with Cl, CO and an adatom, a finer k-mesh than the energies' moved an energy of adsorption by up to 0.007 eV (0.4%), a wider cell (where the site was the same) by 0.01 eV (0.6%), and more held layers by 0.05 eV (2.7%), where the percentages are of those energies' mean size. The clean slab has no moment in rev-vdW-DF2, but r²SCAN+rVV10 has a magnetic state that is 1 meV an atom lower, which isn't used.", "method": "Plane-wave PAW DFT in our DFT code. rev-vdW-DF2 made the structures and vibrations, from starts that learned potentials proposed, and r²SCAN+rVV10, optB88-vdW and RPBE are single points on those structures. optB88-vdW is close kin to rev-vdW-DF2, so their agreement shows little, and RPBE has no dispersion, so it binds large fragments too weakly. A star marks what is adsorbed. Each fragment is alone in its cell on a clean face, where a film that grows is crowded and rough. Energies are electronic, with no zero-point energy unless they say so. The slab is Al32Ru32, with its lowest 32 atoms held, in a cell of 1.01 nm² by 22.5 Å, with a dipole correction. Its k-mesh is 2×2 shifted for structures and 3×3 for energies, which are extrapolated from a Gaussian smearing of 0.2 eV. Each energy had a search for lower electronic states. rev-vdW-DF2's also tested for a magnet, and the other methods have spin only where it found one. Wavenumbers are with the slab held still, so by the reduced mass the stretch of a bond to one of its atoms is too low, by up to about half where that atom is much the lighter. Reactants and products are each at their lowest found, and apart, from runs that aren't among those timed here. Free molecules and solids were relaxed in rev-vdW-DF2 too, in cells and meshes of their own, and each method has one cutoff for them and the slab. Atoms count as bonded within 1.22 times the sum of their covalent radii plus 0.1 Å, and hollows of different stacking aren't told apart.", "search": "The learned potential PET-MAD began 18 scans and 40 guesses with the bonds half made, and refined the lowest, which it also tried at 24 other places. Another learned potential climbed from 32 copies of the lowest tops. DFT tried 2 of the lowest paths, and a lower one may exist. Moves between sites and conformers are taken to be faster than the step. One calculator jumped between all these structures, which is the likely cause of any warning on its trajectory's energy.", "known_errors": ["Against 15 barriers of small molecules on Ru, Rh, Ir and NiAl, derived from measurements (three are those of functionals that match molecular beams, one of them RPBE), the mean absolute error was 0.41 eV (46% of the mean size) in rev-vdW-DF2, 0.50 (55%) in r²SCAN+rVV10, 0.35 (39%) in optB88-vdW and 0.16 (18%) in RPBE. On average rev-vdW-DF2 put the 7 from the gas 0.56 eV (77%) too low, the 5 splittings on the surface 0.29 eV (31%) too low and the 3 recombinations 0.28 eV (22%) too high. In rev-vdW-DF2, 29 differences between them of over 0.2 eV (0.87 on average) were 58% off, and 86% had the right sign. So rev-vdW-DF2 missed our pass mark (0.2 eV and 25%, with differences under 50% off and 85% right in sign). RPBE met it. Trends between faces are barely tested. No measured case had a halogen, a precursor or a large ligand, or was on Mo or a silicide.", "In all 26 whole reactions that were checked against tabulated enthalpies (of metal halides, carbonyls and RuO₄), all four methods put the way from the gaseous precursor to the film too far uphill, by a mean 1.6 to 1.9 eV a molecule (47% to 57% of the mean size). Their spread doesn't show this error, and how it's shared among the steps is unknown.", "A random 162 steps were searched again on PET-MAD alone, about three times as hard and from another seed. In rev-vdW-DF2 its top was over 0.1 eV lower (about 14% of a typical barrier) in 24, and that much higher in 11. Only 10 of the lower ones were converged saddles that lead to the products, and those were at most 0.5 eV lower.", "As a test of the program alone, VASP made r²SCAN+rVV10 single points on the same structures for 1099 steps of smaller fragments without spin. Its barriers differed from our DFT code's by a mean 0.004 eV (0.6% of their mean size), and by at most 0.03."], "outcome": "The top is a saddle that was converged on DFT's forces, with a negative curvature along its mode. DFT relaxations from its two sides gave the structures before and after it. Those could stop at 0.05 eV/Å, so either may be a shelf and no true minimum.", "top_above_the_reactants_eV": {"rev-vdW-DF2": 1.05, "r²SCAN+rVV10": 1.11, "optB88-vdW": 1.02, "RPBE": 1.63, "range": "0.61 eV, 51% of their mean size (0.09 eV without RPBE)"}, "top_above_the_free_molecule_eV": {"rev-vdW-DF2": -2.77, "r²SCAN+rVV10": -3.21, "optB88-vdW": -2.64, "RPBE": -1.53, "range": "1.68 eV, 66% of their mean size (0.57 eV without RPBE)", "signs": "agree"}, "reaction_energy_eV": {"rev-vdW-DF2": 0.89, "r²SCAN+rVV10": 0.97, "optB88-vdW": 0.88, "RPBE": 1.43, "range": "0.55 eV, 53% of their mean size (0.09 eV without RPBE)", "signs": "agree"}, "rates": {"about": "By transition-state theory, at kT/h over the highest in free energy of the top and the two sides, with no tunnelling, diffusion or count of equivalent paths. Where two fragments meet, a constant is per site, and is to be multiplied by both coverages. The adsorbate's atoms vibrate harmonically on a rigid slab, with imaginary modes and those under 50 cm⁻¹ raised to that, which understates the entropy of what is loosely bound.", "°C": [200, 300, 400], "forward": {"rev-vdW-DF2_zero_point_change_to_the_top_eV": -0.03, "rev-vdW-DF2_prefactor_over_the_top_at_300_°C_per_s": "1.6e+11", "log10_rate_constant_per_s": {"rev-vdW-DF2": [0.4, 2.2, 3.6], "r²SCAN+rVV10": [-0.3, 1.7, 3.1], "optB88-vdW": [0.7, 2.5, 3.8], "RPBE": [-5.8, -2.8, -0.8], "range": [6.5, 5.3, 4.6], "range_without_RPBE": [1.0, 0.8, 0.7]}}, "backward": {"rev-vdW-DF2_zero_point_change_to_the_top_eV": 0.0, "rev-vdW-DF2_prefactor_over_the_top_at_300_°C_per_s": "2.1e+12", "log10_rate_constant_per_s": {"rev-vdW-DF2": [10.6, 10.9, 11.1], "r²SCAN+rVV10": [10.8, 11.1, 11.3], "optB88-vdW": [10.8, 11.0, 11.2], "RPBE": [10.2, 10.6, 10.8], "range": [0.6, 0.5, 0.5], "range_without_RPBE": [0.2, 0.2, 0.2]}}, "from_the_gas": {"about": "Of an ideal gas that is trapped at every collision, and then either leaves or takes this step, on 15 sites a nm².", "collisions_per_site_and_s_at_10_Pa": [9400.0, 8600.0, 7900.0], "log10_chance_per_collision": {"rev-vdW-DF2": [0.0, 0.0, 0.0], "r²SCAN+rVV10": [0.0, 0.0, 0.0], "optB88-vdW": [0.0, 0.0, 0.0], "RPBE": [0.0, 0.0, 0.0], "range": [0.0, 0.0, 0.0], "range_without_RPBE": [0.0, 0.0, 0.0]}}}, "in_rev-vdW-DF2": {"apart": {"AlH2(N(CH3)2)*": "Al to 2 Al and 2 Ru; H to 1 Ru (×2)", "AlH2*": "Al to 2 Al and 2 Ru; H to 1 Ru", "N(CH3)2*": "H to 1 Ru; N to 1 Al and 1 Ru"}, "along_the_path": {"before": {"eV_against_the_top_on_the_structures_mesh": -0.25, "parting_Al1–N6_Å": 1.96, "bonded": "Al to 2 Al and 2 Ru; N to 1 Al; H to 1 Ru"}, "top": {"eV_against_the_top_on_the_structures_mesh": 0.0, "parting_Al1–N6_Å": 2.31, "bonded": "Al to 2 Al and 2 Ru; N to 1 Al; H to 1 Ru"}, "after": {"eV_against_the_top_on_the_structures_mesh": -0.22, "parting_Al1–N6_Å": 3.3, "bonded": "Al to 2 Al and 2 Ru; N to 1 Al and 1 Ru; H to 1 Ru (×2)"}}, "at_the_top": {"bonds_to_the_slab_Å": {"Al1–Ru(s)": [2.5, 2.54], "Al1–Al(s)": [2.59, 3.13], "N6–Al(s)": [2.07], "H12–Ru(s)": [1.68]}, "own_bonds_Å": {"Al1–N6": 2.31, "C2–N6": 1.48, "N6–C7": 1.47, "Al1–H11": 1.59, "Al1–H12": 1.95}, "bader_charge_e": 0.14, "bader_charges_e": {"Al1": 1.94, "C2": 0.28, "N6": -1.33, "C7": 0.28}, "work_function_eV": {"clean": 4.91, "with_it": 4.52}, "d_band_centre_of_the_bonded_atoms_when_clean_eV": -0.83, "largest_move_of_a_slab_atom_Å": 0.13, "wavenumbers_cm-1": "121i 106 137 157 196 217 244 257 282 312 329 383 445 468 577 711 861 993 1058 1075 1110 1167 1329 1386 1403 1420 1433 1449 1712 1845 2560 2870 2885 2945 2975 2977", "structure_Å": "Al1 0.00 0.00 1.95; C2 1.06 -2.57 2.88; H3 0.06 -2.88 2.54; H4 0.95 -2.11 3.88; H5 1.69 -3.48 2.97; N6 1.67 -1.61 1.93; C7 2.92 -1.12 2.54; H8 3.48 -0.42 1.85; H9 3.58 -1.95 2.83; H10 2.71 -0.49 3.43; H11 -0.26 0.01 3.52; H12 1.06 1.62 1.70; Al(s) 1.39 -0.97 -0.02; Al(s) -1.98 1.47 0.02; Ru(s) 0.62 1.55 0.09; Ru(s) -1.24 -1.01 -0.03"}}, "notes": ["No barrier was sought between the gas and its adsorbed state."], "run_times": ["a search for a fragment's poses with the learned potential PET-MAD (76 atoms): 636 s on 16 vCPUs (Intel Xeon).", "a search for a step's saddles with the learned potential PET-MAD (76 atoms): 1,310 s on 16 vCPUs (AMD EPYC).", "rev-vdW-DF2 search for a saddle and its ends in our DFT code, with the learned potential PET-MAD choosing the steps (76 atoms): 743 s on 16 vCPUs (Intel Xeon).", "rev-vdW-DF2 relaxation of a slab in our DFT code (64 atoms): 22 s on 16 vCPUs (AMD EPYC).", "rev-vdW-DF2 single point on a slab in our DFT code, with a search for lower electronic states, 3 runs (64 to 76 atoms): 40 to 566 s each on 16 vCPUs (Intel Xeon).", "r²SCAN+rVV10 single point on a slab in our DFT code, with a search for lower electronic states, 2 runs (64 to 76 atoms): 60 to 95 s each on 16 vCPUs (AMD EPYC).", "optB88-vdW single point on a slab in our DFT code, with a search for lower electronic states, 2 runs (64 to 76 atoms): 29 to 61 s each on 16 vCPUs (AMD EPYC, Intel Xeon).", "RPBE single point on a slab in our DFT code, with a search for lower electronic states, 2 runs (64 to 76 atoms): 22 to 23 s each on 16 vCPUs (AMD EPYC, Intel Xeon).", "searches for saddles and their ends with a learned potential, and not DFT (76 atoms): 31 s on one shared H100.", "rev-vdW-DF2 force constants of an adsorbate by finite differences in our DFT code, 2 runs (76 atoms): 445 to 1,152 s each on 16 vCPUs (AMD EPYC)."]}